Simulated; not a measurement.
{"formula": "RbPuGeSe4", "space_group": "P-1", "property": "orbital make-up of the electronic states", "method": {"name": "r²SCAN+rVV10, with Löwdin's projections of the states", "program": "our DFT code", "known_error": "In our tests on 61 crystals, our DFT code and VASP agreed within 0.05 eV on a centre and 1 point on a share nine times in ten, but another choice of orbitals often changes a share by 10 to 60% of itself, and typically moves a centre by 0.1 eV, or by 0.3 for an early metal's d and 0.7 for a metal's p."}, "notes": ["Our DFT code projects the states on free atoms' orbitals, made orthogonal by Löwdin's method, and our own script averages over energy, so counts and shares are approximate.", "A shell's centre is the mean energy of the middle 80% of its filled states, over all its element's atoms, and its marks are the means around their 10% and 90% points. Its count includes its share of the bonds, so a formally empty shell has one too.", "Energies are from the valence-band top, and states are counted down to −12 eV, or −17 for Rb 4p, Pu 6d, Ge 4s, Ge 4p and Se 4p. A shell may have gaps between its marks, so its centre is a mean and needn't be a level. Weight in a distant band can pull a mark far out, and the centre too.", "In reality the 5f states of Pu are much changed by spin–orbit coupling and by correlation, which are left out, so their figures are only a rough guide.", "The shares of the highest filled and the lowest empty state are means over any states that are degenerate with them. Those within 0.3 eV can differ, since a flatter band nearby can outweigh that state.", "The rest of the states lies in shells that aren't named, such as most elements' outer s, or in no orbital, as between the atoms. Most metals' empty p shells aren't projected on, so their neighbours' counts and shares take in part of that weight.", "The d shell of Pu is wide enough to take in part of the neighbours' states, so its weight in the filled states can be too high.", "These states are calculated without spin–orbit coupling, which would split Rb 4p and Se 4p.", "The remaining notes are on the crystal's structure and ground state.", "A partly filled 5f shell has several states in r²SCAN, and a calculation can end in one that is up to 0.1 eV per atom above the lowest, with another gap and another ranking of the magnetic orders. An order of the 5f electrons can distort a crystal far more here than it really does: in our tests it strained a cubic one by 3.5%.", "r²SCAN puts the filled 5f levels of plutonium too high and the empty ones too low, so the real gap may be much wider than r²SCAN's.", "With spin–orbit coupling a gap in r²SCAN+rVV10 is usually too narrow, so it needn't be nearer the real one than the gap without.", "r²SCAN+rVV10 can choose the wrong magnetic order, or give one to a crystal that really has none."], "caution": "The crystal's structure or ground state is in some doubt; see the notes after the results.", "values": {"filled_shells": {"Rb 4p": {"electrons_per_atom": 6.0, "centre_eV": -11.13, "lower_mark_eV": -11.2, "upper_mark_eV": -11.1}, "Pu 6d": {"electrons_per_atom": 1.9, "centre_eV": null, "lower_mark_eV": null, "upper_mark_eV": -1.5}, "Pu 5f": {"electrons_per_atom": 5.3, "centre_eV": -0.71, "lower_mark_eV": -1.8, "upper_mark_eV": -0.1}, "Ge 4s": {"electrons_per_atom": 1.2, "centre_eV": -9.93, "lower_mark_eV": -14.2, "upper_mark_eV": -7.4}, "Ge 4p": {"electrons_per_atom": 2.3, "centre_eV": null, "lower_mark_eV": null, "upper_mark_eV": -3.1}, "Se 4p": {"electrons_per_atom": 4.5, "centre_eV": -2.47, "lower_mark_eV": -4.9, "upper_mark_eV": -1.1}}, "shares_within_0.3_eV_of_the_valence_band_top_percent": {"Pu 5f": 89, "Se 4p": 9, "Pu 6d": 1, "the rest": 1}, "shares_within_0.3_eV_of_the_conduction_band_bottom_percent": {"Pu 5f": 88, "Se 4p": 8, "Pu 6d": 2, "the rest": 1}, "shares_of_the_highest_filled_state_percent": {"Pu 5f": 67, "Se 4p": 30, "Pu 6d": 2, "the rest": 1}, "shares_of_the_lowest_empty_state_percent": {"Pu 5f": 95, "Se 4p": 2, "Pu 6d": 2, "the rest": 1}, "other_spins_edge_below_the_valence_band_top_eV": 0.52, "other_spins_edge_above_the_conduction_band_bottom_eV": 0.74, "top_and_bottom_have_opposite_spins": false}, "structure": {"cell": {"a": 6.836, "b": 7.003, "c": 9.225, "alpha": 89.23, "beta": 71.4, "gamma": 84.14}, "sites": [["Rb", "2i", 0.2502, 0.2467, 0.4419], ["Pu", "2i", 0.2363, 0.2067, 0.9473], ["Ge", "2i", 0.2181, 0.7485, 0.177], ["Se", "2i", 0.004, 0.5004, 0.2024], ["Se", "2i", 0.0283, 0.9793, 0.7729], ["Se", "2i", 0.423, 0.7304, 0.3366], ["Se", "2i", 0.4259, 0.7742, 0.9198]], "relaxed_in": "r²SCAN+rVV10", "starting_structure": "a calculated one from the Alexandria database"}, "ground_state": {"method": "r²SCAN+rVV10", "program": "our DFT code", "energy_above_hull_meV_per_atom": 0, "magnetic_order": "ferromagnetic", "kind_of_order_is_decided_in_this_method": false}, "notes_on_the_results": {"notes": ["Part of Pu 6d lies far down, among the s bands, which pull its lower mark down to −13.1 eV, and can pull its centre too, which comes out at −4.67 eV, so neither is given as a value.", "Part of Ge 4p lies far down, among the s bands, which pull its lower mark down to −12.8 eV, and can pull its centre too, which comes out at −5.97 eV, so neither is given as a value.", "The highest energy at which Rb 4p holds most of the states is −11.00 eV, and the next band begins 2.80 eV above that.", "The remaining notes are on the crystal's structure and ground state.", "The crystal's relaxation began in space group P2_1/m with 14 atoms in the primitive cell, and didn't keep that symmetry.", "The ground state's moments on plutonium are the spins alone, without the orbital moments that spin–orbit coupling brings. The real moments on plutonium, and their order, may be quite different, or they may vanish.", "The magnetic order is undecided, since an order that lay near or below parallel spins in rougher runs has no final run on this structure."]}, "run_times": {"this_property": ["Our DFT code, r²SCAN+rVV10 single point with density of states (28 atoms, 60 k-points, 252-point k-mesh for the density of states, spin-polarised): 21 min on 16 vCPUs (Intel Xeon)."]}}